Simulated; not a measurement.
{"formula": "LiCa2HgF8", "space_group": "P-1", "property": "magnetic ground state among collinear orders", "method": {"name": "r²SCAN", "program": "dft", "known_error": "On insulators without a U in our tests, it told rightly whether a magnet has a net moment or is an antiferromagnet in 124 of 135, missed measured ordered moments by 0.4 μB on average, and gave an order to 9 of 22 that really have none. Its competing phases and elements may have used any of our builds. Put on one zero, their energies agreed within 0.13 meV per atom in nine of ten, but about one magnetic run in fifty ended in another state."}, "notes": ["The moments are spins alone, and a site's is that within a sphere whose radius is about 0.4 of its atom's shortest bond.", "A label such as F2 counts that element's sites, in the structure's order.", "The values with spin–orbit coupling rest on a further run, with no atom moved and the spins started along c. All the others leave it out."], "caution": "Some of these results are doubtful; see the notes after them.", "values": {"magnetic_order": "ferromagnetic", "kind_of_order_is_decided_in_this_method": false, "net_moment_μB_per_formula_unit": 1.0, "magnetisation_T": 0.073, "site_moments_μB": {"Hg": 0.32, "F2": 0.17, "F4": 0.15}, "with_spin_orbit": {"sizes_of_spin_moments_μB": {"Hg": 0.32, "F": {"from": 0.01, "to": 0.16}}, "net_spin_moment_μB_per_formula_unit": 0.97}, "without_it_on_the_same_k_points": {"sizes_of_spin_moments_μB": {"Hg": 0.32, "F": {"from": 0.01, "to": 0.17}}, "net_spin_moment_μB_per_formula_unit": 1.0}, "list_of_orders": [{"order": "spins opposed in none of the Hg–Hg pairs at 3.94 Å, all at 5.31 Å and none at 7.74 Å", "energy_meV_per_magnetic_atom": -0.2}, {"order": "spins opposed in none of the Hg–Hg pairs at 3.94 Å, all at 5.31 Å and all at 7.74 Å", "energy_meV_per_magnetic_atom": -0.2}, {"order": "parallel spins", "energy_meV_per_magnetic_atom": 0}, {"order": "spins opposed in none of the Hg–Hg pairs at 3.94 Å, none at 5.31 Å and all at 7.74 Å", "energy_meV_per_magnetic_atom": 0.0}, {"order": "spins opposed in all of the Hg–Hg pairs at 3.94 Å, none at 5.31 Å and all at 7.74 Å", "energy_meV_per_magnetic_atom": 0.7}]}, "structure": {"cell": {"a": 3.94, "b": 5.305, "c": 7.745, "alpha": 83.28, "beta": 88.68, "gamma": 83.17}, "sites": [["Li", "1a", 0, 0, 0], ["Ca", "2i", 0.4929, 0.4585, 0.7765], ["Hg", "1b", 0, 0, 0.5], ["F", "2i", 0.038, 0.2229, 0.7733], ["F", "2i", 0.0548, 0.2788, 0.2936], ["F", "2i", 0.407, 0.7556, 0.9614], ["F", "2i", 0.4503, 0.7514, 0.4813]], "relaxed_in": "r²SCAN", "starting_structure": "a calculated one from the Alexandria database"}, "ground_state": {"method": "r²SCAN", "program": "dft", "energy_above_hull_meV_per_atom": 71}, "notes_on_the_results": {"notes": ["By their coarse meshes of k-points, the list's energies can be several meV off.", "The magnetic order is undecided, since the lowest states are too close to rank with confidence. One of them has opposed spins and no net moment, and the values are for another.", "No state is clearly lower than this one, of those found from nine collinear starts. The list's distances and energies, per Hg, are from rougher runs with fewer k-points, on the structure relaxed from parallel spins. With the full k-points, and relaxed only where that promised a gain, the best other state lies 0.2 meV per Hg lower. That is so slight that parallel spins are shown by convention. The gap depends on the order: in r²SCAN and on the same k-points, another state, with opposed spins and no net moment, has a gap that is 0.09 eV wider. The list leaves out further states, from +0.8 up.", "At its size, the gap in r²SCAN is typically 20 to 40% too narrow, by our tests, and can be under half the real one."]}}